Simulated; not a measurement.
{"material": "LaIr₂ on 4H-SiC(000-1)", "family": "contacts to silicon carbide", "design": {"semiconductor": "4H-SiC", "face": "(000-1)", "contact": "LaIr2"}, "name": "LaIr₂ on 4H-SiC(000-1)", "semiconductor": "4H-SiC", "semiconductor_face": "(000-1)", "contact": "LaIr2", "contact_structure": "relaxed from COD 2310884", "contact_space_group": "Fd-3m", "spin": "none, so any magnetic order is left out", "terminating_element": null, "segregated_element": null, "method": "Periodic cells of alternating semiconductor and contact, each with two interfaces and its own orientation of the contact, which takes the strain. The learned potential PET-MAD chose each cell's endings and arrangement. Our DFT code then relaxed all but the semiconductor's middle in r²SCAN (PAW, 480 eV). A barrier joins r²SCAN's Fermi level to the bulk's HSE06 band edges through the electrostatic potential in that middle, with spin–orbit coupling in the valence edge. It is the named face's, and the interface energy is the mean of that face's and the opposite one's. The interface energy is against the bulk semiconductor and the strained contact, whose strain energy is the learned potential's, at the chemical potentials given, which are in the middle of any range that is left free, and against the pure element for any added atoms. That with no reservoir has each cell at the potentials that favour it least, of those that the two crystals allow. A relaxation has settled once its forces are under 0.12 eV/Å and the next step promises under 0.03 eV, or once they are under 0.35 eV/Å and two steps have gained under 0.03 eV.", "check_against_measurements": {"summary": "This method failed its comparison with measurements on such contacts. Against 8 published barriers of cleanly laid or reacted contacts on bare 6H-SiC, it was 0.39 eV off (root mean square), and 0.18 eV too high on average. Seven more, on oxygen-covered 3C-SiC, were 0.71 eV too low. Over all 15, the difference between two contacts was 0.51 eV off, which is worse than the 0.41 eV of predicting none, and had the right sign in only 12 of 23 pairs that differ by 0.2 eV or more. Most compounds, and interface energies, are unchecked. The calculated gaps are 0.11 to 0.14 eV under the measured ones in Hara's thesis (Kyoto University). So these values are this method's, and aren't known to be a real contact's.", "properties": {}}, "notes": ["with one cell, the barrier is that of the arrangement found, and another search could give a different one", "on this polar face the barrier is rough, as the potential's slope in the semiconductor's middle is followed in a straight line to the face", "every interface is clean and at 0 K; the search lets the outer 3 to 4 Å of each crystal mix, which for a reactive metal can take up most or all of the contact, as that may be only 11 Å thick", "the search is short and can miss the lowest arrangement, and the barriers have no image lowering or band bending", "the k-mesh is shifted to leave out the zone's centre, so states at a band's very edge aren't sampled; a negative barrier means that the Fermi level lies in the band, and its size is rough", "VASP supplied the band edges' small steps from the k-mesh to the true extrema, and the spin–orbit shift", "the search could add or remove outer atoms, so the element that meets the contact needn't be the one that usually ends this face"], "electron_barrier_eV": 1.24, "hole_barrier_eV": 1.89, "hse06_band_gap_eV": 3.14, "interface_energy_J_per_m2": 1.13, "interface_energy_with_no_reservoir_J_per_m2": 1.98, "values_are": "means over the cells", "cells_without_a_result": 0, "barrier_standard_error_eV": 0.27, "barrier_standard_error_is": "from the 0.27 eV by which such a contact's cells usually scatter", "chemical_potentials_against_the_elements_eV": {"Si": -0.36, "C": -0.36, "La": -1.18, "Ir": -0.59}, "cells": [{"contact_face": "(111)", "contact_strains_percent": [-2.2, -2.2], "area_angstrom2": 24.6, "formula": "C24Ir14La6Si28", "electron_barrier_eV": 1.24, "hole_barrier_eV": 1.89, "interface_energy_J_per_m2": 1.13, "rough_electron_barrier_at_the_opposite_face_eV": 1.75, "k_mesh": [6, 6, 1], "largest_force_eV_per_angstrom": 0.092, "relaxation_settled": true, "thickest_mixed_layer_angstrom": 0.0, "contact_atoms": 20, "contact_atoms_over_3.6_angstrom_from_the_semiconductors": 12, "structure_from_the_learned_potential": {"lattice_angstrom": [[4.614, 2.664, 0.0], [-4.614, 2.664, 0.0], [1.517, -2.242, 37.646]], "species": ["La", "Ir", "La", "Ir", "Si", "Ir", "Si", "Si", "Si", "C", "C", "C", "Si", "Si", "Si", "C", "C", "C", "Si", "Si", "Si", "C", "C", "C", "Si", "Si", "Si", "C", "C", "C", "Si", "Si", "Si", "C", "C", "C", "Si", "Si", "Si", "C", "C", "C", "Si", "Si", "Si", "C", "C", "C", "Si", "Si", "Si", "C", "C", "C", "Si", "Si", "Si", "Ir", "Ir", "Ir", "La", "Ir", "La", "Ir", "Ir", "Ir", "La", "Ir", "La", "Ir", "Ir", "Ir"], "cartesian_positions_angstrom": [[-1.49, 4.093, -15.592], [1.574, 4.015, -14.905], [0.077, 1.52, -14.232], [-2.116, 2.785, -12.73], [2.352, 3.014, -12.693], [-0.129, 4.493, -12.666], [-1.546, 2.677, -10.425], [1.55, 2.678, -10.394], [-4.622, 2.644, -10.433], [0.004, 3.54, -9.752], [3.089, 3.564, -9.759], [-3.092, 3.561, -9.776], [-1.534, 0.893, -7.876], [0.002, 3.551, -7.869], [-3.08, 3.556, -7.881], [1.539, 4.444, -7.252], [-1.539, 4.442, -7.255], [0.001, 1.777, -7.244], [0.001, 1.777, -5.353], [1.539, 4.443, -5.357], [-1.538, 4.442, -5.358], [1.539, 0.89, -4.719], [-1.538, 0.889, -4.72], [0.0, 3.554, -4.721], [1.538, 0.888, -2.832], [-1.538, 0.888, -2.832], [0.0, 3.552, -2.832], [-1.538, 2.664, -2.209], [0.0, 0.0, -2.209], [1.538, 2.664, -2.209], [-1.538, 2.664, -0.315], [0.0, 0.0, -0.315], [1.538, 2.664, -0.315], [1.538, 0.888, 0.315], [-1.538, 0.888, 0.315], [0.0, 3.552, 0.315], [1.538, 0.888, 2.203], [-1.538, 0.888, 2.203], [0.0, 3.552, 2.203], [0.0, 1.776, 2.826], [1.538, 4.44, 2.826], [-1.538, 4.44, 2.826], [-0.0, 1.775, 4.715], [1.538, 4.439, 4.721], [-1.538, 4.439, 4.715], [1.537, 0.891, 5.355], [-1.534, 0.884, 5.355], [-0.004, 3.548, 5.355], [-0.006, 3.546, 7.239], [-1.532, 0.882, 7.239], [1.537, 0.893, 7.239], [-1.547, 2.657, 7.866], [-4.605, 2.656, 7.868], [1.538, 2.672, 7.867], [-1.869, 2.498, 9.72], [1.564, 3.031, 9.721], [0.31, 5.12, 9.722], [-0.407, 3.291, 11.24], [1.516, 1.366, 11.243], [-1.108, 0.659, 11.248], [-3.076, 1.774, 13.041], [-0.003, 1.774, 13.587], [3.075, 1.773, 14.186], [0.774, 0.445, 15.855], [0.771, 3.113, 15.86], [-1.54, 1.772, 15.865], [3.078, 1.788, 17.573], [-3.077, 1.784, 18.155], [0.003, 1.789, 18.709], [2.316, 3.134, 20.45], [-2.295, 3.137, 20.413], [0.019, 4.464, 20.48]]}, "structure_relaxed_in_r2scan": {"lattice_angstrom": [[4.614, 2.664, 0.0], [-4.614, 2.664, 0.0], [1.557, -2.257, 37.58]], "species": ["La", "Ir", "La", "Ir", "Si", "Ir", "Si", "Si", "Si", "C", "C", "C", "Si", "Si", "Si", "C", "C", "C", "Si", "Si", "Si", "C", "C", "C", "Si", "Si", "Si", "C", "C", "C", "Si", "Si", "Si", "C", "C", "C", "Si", "Si", "Si", "C", "C", "C", "Si", "Si", "Si", "C", "C", "C", "Si", "Si", "Si", "C", "C", "C", "Si", "Si", "Si", "Ir", "Ir", "Ir", "La", "Ir", "La", "Ir", "Ir", "Ir", "La", "Ir", "La", "Ir", "Ir", "Ir"], "cartesian_positions_angstrom": [[-1.518, 4.081, -15.556], [1.53, 3.99, -14.89], [0.021, 1.481, -14.248], [-2.115, 2.763, -12.727], [2.305, 2.977, -12.671], [-0.12, 4.482, -12.652], [-1.533, 2.683, -10.425], [1.554, 2.683, -10.385], [-4.61, 2.651, -10.426], [0.009, 3.544, -9.753], [3.098, 3.567, -9.758], [-3.082, 3.564, -9.784], [-1.526, 0.897, -7.876], [0.008, 3.552, -7.869], [-3.075, 3.558, -7.883], [1.545, 4.446, -7.25], [-1.534, 4.443, -7.253], [0.008, 1.78, -7.238], [0.004, 1.777, -5.351], [1.541, 4.443, -5.356], [-1.536, 4.442, -5.357], [1.541, 0.889, -4.718], [-1.536, 0.89, -4.72], [0.002, 3.554, -4.72], [1.538, 0.888, -2.832], [-1.538, 0.888, -2.832], [0.0, 3.552, -2.832], [-1.538, 2.664, -2.209], [0.0, 0.0, -2.209], [1.538, 2.664, -2.209], [-1.538, 2.664, -0.315], [0.0, 0.0, -0.315], [1.538, 2.664, -0.315], [1.538, 0.888, 0.315], [-1.538, 0.888, 0.315], [0.0, 3.552, 0.315], [1.538, 0.888, 2.203], [-1.538, 0.888, 2.203], [0.0, 3.552, 2.203], [0.0, 1.776, 2.826], [1.538, 4.44, 2.826], [-1.538, 4.44, 2.826], [0.0, 1.776, 4.718], [1.538, 4.439, 4.725], [-1.538, 4.439, 4.719], [1.537, 0.892, 5.354], [-1.533, 0.885, 5.354], [-0.004, 3.548, 5.354], [-0.004, 3.548, 7.243], [-1.531, 0.885, 7.243], [1.538, 0.893, 7.242], [-1.548, 2.66, 7.867], [-4.604, 2.655, 7.868], [1.542, 2.675, 7.867], [-1.88, 2.495, 9.73], [1.568, 3.04, 9.732], [0.315, 5.115, 9.731], [-0.419, 3.28, 11.244], [1.508, 1.382, 11.246], [-1.093, 0.659, 11.252], [-3.08, 1.765, 13.059], [-0.002, 1.771, 13.609], [3.064, 1.765, 14.155], [0.767, 0.441, 15.867], [0.751, 3.109, 15.873], [-1.536, 1.761, 15.884], [3.066, 1.782, 17.553], [-3.08, 1.782, 18.139], [-0.008, 1.791, 18.694], [2.324, 3.14, 20.45], [-2.291, 3.142, 20.371], [0.014, 4.465, 20.408]]}}], "notes_on_the_results": {"notes": ["the search could add or remove atoms at the chemical potentials given, as if from a reservoir, and the interface energy includes what that gained; had the two crystals been their only source, with pure elements left over, the same cells would give 1.98 J/m², or less if those elements reacted in turn"]}, "run_times": ["structure search with the learned potential PET-MAD (72 atoms): 338 s on 16 vCPUs (Intel Xeon).", "r²SCAN relaxation in our DFT code (72 atoms): 55 s on 16 vCPUs (AMD EPYC).", "r²SCAN single point in our DFT code (72 atoms): 159 s on 16 vCPUs (AMD EPYC)."]}